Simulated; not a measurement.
{"formula": "C16H20FNO2", "space_group": "P1", "property": "refractive index and optical absorption", "method": {"name": "r²SCAN+rVV10 by independent particles, moved to HSE06's gap, without excitons, local fields, phonons or spin–orbit coupling", "program": "dft", "known_error": "In our tests on three crystals of molecules or rare-gas atoms the refractive index was 6 to 9% too high, partly because their relaxed cells are denser than the measured ones."}, "notes": ["Local fields, which are strong in a molecule or a molecular ion, would lower the index most along its bonds, and can halve the birefringence, though they hardly changed a carbonate's.", "The onsets rest on HSE06's gap, which is too narrow in such crystals, and leave out excitons, which lower a real edge and so take back much of that error, or reverse it. In our two tests, that gap lay 0.3 and 0.4 eV above the measured edge of absorption.", "Coordinates of k are in the reciprocal axes of the conventional cell.", "The remaining notes are on the crystal's structure and ground state.", "In a crystal of molecules, the gap in r²SCAN+rVV10 was typically 35 to 45% narrower than by G₀W₀ in our tests."], "structure": {"cell": {"a": 8.692, "b": 9.303, "c": 9.453, "alpha": 65.64, "beta": 78.09, "gamma": 76.02}, "sites": [["C", "1a", 0, 0, 0], ["C", "1a", -0.0049, 0.2595, 0.3361], ["C", "1a", 0.0056, 0.1304, 0.858], ["C", "1a", 0.0764, 0.5054, 0.1304], ["C", "1a", 0.0677, 0.8232, 0.6879], ["C", "1a", 0.0967, 0.4495, 0.4019], ["C", "1a", 0.1106, 0.963, 0.1028], ["C", "1a", 0.1207, 0.2268, 0.8172], ["C", "1a", 0.1254, 0.3718, 0.6678], ["C", "1a", 0.2258, 0.0591, 0.0621], ["C", "1a", 0.2308, 0.1902, 0.9208], ["C", "1a", 0.231, 0.7371, 0.6568], ["C", "1a", 0.3523, 0.9873, 0.548], ["C", "1a", 0.3674, 0.8117, 0.6595], ["C", "1a", 0.3855, 0.7984, 0.8219], ["C", "1a", 0.4657, 0.3099, 0.1536], ["C", "1a", 0.5064, 0.7285, 0.2655], ["C", "1a", 0.4975, 0.0554, 0.5413], ["C", "1a", 0.5125, 0.5869, 0.3972], ["C", "1a", 0.5343, 0.8622, 0.8127], ["C", "1a", 0.5848, 0.1306, 0.7314], ["C", "1a", 0.6151, 0.8297, 0.232], ["C", "1a", 0.607, 0.3139, 0.0667], ["C", "1a", 0.6279, 0.5437, 0.497], ["C", "1a", 0.631, 0.3951, 0.643], ["C", "1a", 0.6976, 0.4447, 0.0269], ["C", "1a", 0.7305, 0.7868, 0.3316], ["C", "1a", 0.7374, 0.6445, 0.4629], ["C", "1a", 0.8382, 0.2954, 0.2699], ["C", "1a", 0.8553, 0.3955, 0.0944], ["C", "1a", 0.9213, 0.546, 0.061], ["C", "1a", 0.9585, 0.8702, 0.5906], ["H", "1a", 0.0467, 0.4772, 0.683], ["H", "1a", 0.0413, 0.8492, 0.7933], ["H", "1a", 0.0845, 0.1818, 0.2863], ["H", "1a", 0.1099, 0.8578, 0.2111], ["H", "1a", 0.1174, 0.6128, 0.1167], ["H", "1a", 0.1696, 0.4394, 0.0712], ["H", "1a", 0.2457, 0.3996, 0.6297], ["H", "1a", 0.2432, 0.7221, 0.5458], ["H", "1a", 0.2441, 0.0572, 0.5866], ["H", "1a", 0.3141, 0.0303, 0.1401], ["H", "1a", 0.2809, 0.8668, 0.867], ["H", "1a", 0.3209, 0.2643, 0.891], ["H", "1a", 0.3422, -0.0004, 0.4298], ["H", "1a", 0.3973, 0.6733, 0.9035], ["H", "1a", 0.4154, 0.7589, 0.1897], ["H", "1a", 0.4014, 0.2125, 0.1855], ["H", "1a", 0.4097, 0.4042, 0.1971], ["H", "1a", 0.4258, 0.5108, 0.4216], ["H", "1a", 0.477, 0.7451, 0.6184], ["H", "1a", 0.4814, 0.1835, 0.4726], ["H", "1a", 0.5473, 0.8628, 0.9245], ["H", "1a", 0.5491, 0.4175, 0.7395], ["H", "1a", 0.6025, -0.0019, 0.484], ["H", "1a", 0.6118, 0.9389, 0.1276], ["H", "1a", 0.6402, 0.7855, 0.7794], ["H", "1a", 0.6222, 0.5417, 0.0598], ["H", "1a", 0.6622, 0.221, 0.0213], ["H", "1a", 0.7501, 0.3518, 0.68], ["H", "1a", 0.7445, 0.3588, 0.3306], ["H", "1a", 0.8167, 0.864, 0.3058], ["H", "1a", 0.803, 0.1817, 0.2932], ["H", "1a", 0.8273, 0.6122, 0.5404], ["H", "1a", 0.8325, 0.6235, 0.1112], ["H", "1a", 0.8408, 0.9357, 0.6126], ["H", "1a", 0.9093, 0.9267, 0.0287], ["H", "1a", 0.9195, 0.1555, 0.7792], ["H", "1a", 0.9379, 0.3228, 0.0348], ["H", "1a", 0.9417, 0.612, 0.935], ["H", "1a", 0.9807, 0.1968, 0.4623], ["H", "1a", 0.985, 0.8449, 0.4849], ["O", "1a", 0.0733, 0.3403, 0.5503], ["O", "1a", 0.1501, 0.5709, 0.371], ["O", "1a", 0.5817, 0.2753, 0.6114], ["O", "1a", 0.6329, 0.101, 0.8551], ["N", "1a", 0.0557, 0.4063, 0.2969], ["N", "1a", 0.5281, 0.0265, 0.698], ["F", "1a", 0.2486, 0.5787, 0.7743], ["F", "1a", 0.734, 0.5118, 0.8609]], "relaxed_in": "r²SCAN+rVV10", "starting_structure": "a measured one from the Crystallography Open Database"}, "values": {"refractive_index_at_long_wavelengths": 1.67, "electronic_permittivity": 2.79, "refractive_index_at_589_nm": 1.69, "refractive_index_at_589_nm_by_polarisation": {"at 51° from b": 1.58, "at 49° from b": 1.74, "at 35° from a": 1.76}, "birefringence_at_long_wavelengths": 0.16, "birefringence_at_589_nm": 0.176, "abbe_number": 38, "onset_of_direct_absorption_at_1_per_μm_eV": 5.41, "onset_above_band_gap_eV": 0.05, "onset_of_direct_absorption_at_10_per_μm_eV": 5.95, "direct_absorption_at_589_nm_per_μm": 0, "efficiency_of_an_ideal_solar_cell_0.5_μm_thick_by_direct_absorption_percent": 0.0}, "ground_state": {"method": "r²SCAN+rVV10", "program": "dft", "energy_above_hull_meV_per_atom": 181, "magnetic_order": "none"}, "notes_on_the_results": {"notes": ["Every transition is moved up by 1.04 eV, which makes the least direct gap 5.35 eV, as in HSE06. That is also its band gap.", "The transition across r²SCAN+rVV10's least direct gap, at the zone-boundary point k = (0, 0.5, 0.5), is weak: its Kane energy 2|p|²/m is 0.06 eV, as a mean over polarisations. The first transition at that point whose mean Kane energy is 1 eV or more lies 0.74 eV higher.", "Some polarisation reaches 1 per μm at 5.37 eV, and at 5.49 eV all of them do, a spread of 0.12 eV. The first polarisation lies at 35° from a and the last at 43° from b, 71° apart. In between, the strongest absorption falls back to 1.8 per μm, at 5.48 eV.", "Up to 12 eV, the mean ε₂, smoothed by 0.1 eV, has peaks of 5.3 at 6.2 eV, 2.1 at 7.0 eV and 1.2 at 9.0 eV.", "The remaining notes are on the crystal's structure and ground state.", "Its volume ends 6% smaller than in the measured structure from which it began. The calculation leaves out thermal and zero-point expansion."]}, "run_times": {"this_property": ["HSE06 single point with band energies (80 atoms, 8 k-points, bands at 4 k-points): 57 s on 32 vCPUs (Intel Xeon).", "r²SCAN+rVV10 single point with independent-particle optics (80 atoms, 36 k-points, 283 bands, k·p interpolation between the k-points): 88 s on 16 vCPUs (AMD EPYC).", "r²SCAN+rVV10 single point with independent-particle optics (80 atoms, 36 k-points, 1 k-point for the optics, 114 empty bands): 63 s on 16 vCPUs (AMD EPYC).", "Together these used 71 vCPU-minutes."]}}